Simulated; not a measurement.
{"formula": "Y3IrAu2", "space_group": "P4/mmm", "property": "plasma frequency and Fermi velocity", "method": {"name": "r²SCAN", "program": "The DFT code and BoltzTraP2 26.3.1", "known_error": "In our tests on 28 metals, its plasma frequencies missed the measured ones by 13% in the median and were mostly too high, most of all in the magnets Fe and FeSn, at 1.7 and 2.6 times the measured."}, "notes": ["BoltzTraP2 interpolated the bands from 980 irreducible k-points. The sums over the Fermi surface are at 300 K, without spin–orbit coupling. The plasma frequency is Drude's, unscreened. All electrons are taken to have one mean free path λ, which isn't calculated. Correlations that make electrons heavier are left out."], "values": {"plasma_frequency_eV": 5.3, "rms_fermi_velocity_1e5_m_per_s": 6.48, "resistivity_times_mean_free_path_1e-16_ohm_m2": 11.9, "lowest_plasma_frequency_eV": 4.44, "highest_plasma_frequency_eV": 5.68, "resistivity_times_mean_free_path_along_best_axis_1e-16_ohm_m2": 10.6, "resistivity_times_mean_free_path_along_worst_axis_1e-16_ohm_m2": 15.7}, "structure": {"cell": {"a": 3.508, "c": 10.719}, "sites": [["Y", "1a", 0, 0, 0], ["Y", "2g", 0, 0, 0.3454], ["Ir", "1d", 0.5, 0.5, 0.5], ["Au", "2h", 0.5, 0.5, 0.1707]], "relaxed_in": "r²SCAN", "starting_structure": "a calculated one from the Alexandria database"}, "ground_state": {"method": "r²SCAN", "program": "dft", "energy_above_hull_meV_per_atom": 27, "magnetic_order": "none"}, "notes_on_the_results": {"notes": ["The plasma frequency is 5.68 eV in the ab plane and 4.44 along c, with a root mean square of 5.30. On their own k-mesh, these sums have 0.56 states per eV and atom at the Fermi level.", "The resistivity times λ is 10.6 × 10⁻¹⁶ Ω m² in the ab plane and 15.7 along c, with a harmonic mean of 11.9."]}, "run_times": {"this_property": ["r²SCAN single point with band energies, 2 runs (6 atoms, 324 k-points): 14 s (bands at 72 k-points) and 15 s (bands at 162 k-points) on 4 vCPUs (AMD EPYC).", "r²SCAN single point with band energies, 5 runs (6 atoms, 324 k-points): from 7 s (bands at 320 k-points) to 16 s (bands at 980 k-points) on 16 vCPUs, summing to 48 s.", "BoltzTraP2, band interpolation and Boltzmann transport, 4 runs (6 atoms, 6 bands): from 11 s (72 irreducible k-points) to 15 s (980 irreducible k-points) on 4 vCPUs (AMD EPYC), summing to 48 s.", "Together these used 18 vCPU-minutes."]}}